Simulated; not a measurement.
{"series": "Au at the interfaces of Ru (hcp)", "what_changes": "the other material or the faces that meet", "about": "These values are gathered from the members' own records, and the series may have further members that aren't given here. A pair of members is compared in the methods that have both. The methods disagree on it if two put it in opposite orders, each by more than any stated margin, and it's otherwise too close to tell if one is within that margin. Signs are counted likewise. A percentage is null where the mean size is within the margin. Agreement between methods doesn't show that they're right.", "quantities": [{"quantity": "segregation energy, in eV: the guest's lowest form at the interface less its lowest in the bulk, so negative where it's bound", "methods_and_checks": ["r²SCAN relaxations, from a learned potential's search, with the other methods as single points on those structures, scaled to their own lattices. They're at 0 K, with one guest in a small periodic cell. In our tests on 6 cases at interfaces, twice the area moved the lowest segregation energy by 0.04 eV on average (8% of the mean size, and at most 0.11 eV), and the change in the work of separation by 0.07 eV on average (8% of the mean size, and at most 0.18 eV). Harder searches on other potentials found a form over 0.05 eV lower, in the bulk or at the interface, in none of 20 random cases, and on the faces in 4 of 20. None of those tests had a compound wire or SiO2. Too few measurements could be compared to pass or fail our segregation energies at interfaces. Against the only one, a loosely measured enthalpy at Al's interface with Al₂O₃, r²SCAN bound the guest too weakly, by 57% of the measured size."], "members": [{"member": "coincidence interface of Ru(0001) with O-terminated α-quartz SiO2(0001)", "r²SCAN": -1.11, "PBEsol": -1.05, "RPBE": -0.99}, {"member": "coincidence interface of Ru(0001) with Ti-terminated TiN(111)", "r²SCAN": -0.94, "PBEsol": -0.95, "RPBE": -0.88}], "agreement": {"margin": 0.05, "all methods": {"on_each_member's_sign": {"agree": 2, "disagree": 0}, "on_each_pair's_order": {"agree": 1, "disagree": 0}}, "PBEsol against r²SCAN": {"on_each_member's_sign": {"agree": 2, "disagree": 0}, "on_each_pair's_order": {"agree": 1, "disagree": 0}, "mean_difference": 0.025, "mean_absolute_difference_as_percent_of_the_mean_size": 3.4, "mean_absolute_difference_in_changes_between_members_as_percent_of_their_mean_size": 41.2}, "RPBE against r²SCAN": {"on_each_member's_sign": {"agree": 2, "disagree": 0}, "on_each_pair's_order": {"agree": 1, "disagree": 0}, "mean_difference": 0.09, "mean_absolute_difference_as_percent_of_the_mean_size": 8.8, "mean_absolute_difference_in_changes_between_members_as_percent_of_their_mean_size": 35.3}}}, {"quantity": "change in the ideal work of separation, in eV for each guest, when the interface is parted into two free faces, with the guest on the face of the wire", "methods_and_checks": ["r²SCAN relaxations, from a learned potential's search, with the other methods as single points on those structures, scaled to their own lattices. They're at 0 K, with one guest in a small periodic cell. In our tests on 6 cases at interfaces, twice the area moved the lowest segregation energy by 0.04 eV on average (8% of the mean size, and at most 0.11 eV), and the change in the work of separation by 0.07 eV on average (8% of the mean size, and at most 0.18 eV). Harder searches on other potentials found a form over 0.05 eV lower, in the bulk or at the interface, in none of 20 random cases, and on the faces in 4 of 20. None of those tests had a compound wire or SiO2. This sort missed its lab check, of the sign of a guest's effect on adhesion. With the guest in the lowest form that counted on either face, r²SCAN (in some cases r²SCAN+rVV10) had the right sign in 12 of 13 cases where it lowers a measured adhesion, and in 6 of 11 where it raises one (3 of 11 before we found values on oxides' faces unsound, and stopped counting them). With the guest kept on the wire's face those were 9 of 13 and 9 of 11. Most of the measurements are loose, and a bare face can be far more reactive than a real one."], "members": [{"member": "coincidence interface of Ru(0001) with O-terminated α-quartz SiO2(0001)", "note": "So its faces are metastable, and the value of a guest that disturbs them is unsure by up to about 3.3 eV. The bare oxygen-rich face is far more reactive than a real one, and the lowest way of pairing its oxygens wasn't searched for.", "r²SCAN": -0.64, "PBEsol": -0.63, "RPBE": -0.71}, {"member": "coincidence interface of Ru(0001) with Ti-terminated TiN(111)", "note": "In r²SCAN, PBEsol and RPBE, on the faces, the cell without the guest is magnetic, and the guest can change its moments. The clean Ru parts more easily within itself, so this isn't where the joint would break, and its own atoms may also gain by staying on the other face.", "r²SCAN": -0.69, "PBEsol": -0.6, "RPBE": -0.7}], "agreement": {"margin": 0.05, "all methods": {"on_each_member's_sign": {"agree": 2, "disagree": 0}, "on_each_pair's_order": {"agree": 0, "disagree": 0, "too_close_to_tell": 1}}, "PBEsol against r²SCAN": {"on_each_member's_sign": {"agree": 2, "disagree": 0}, "on_each_pair's_order": {"agree": 0, "disagree": 0, "too_close_to_tell": 1}, "mean_difference": 0.05, "mean_absolute_difference_as_percent_of_the_mean_size": 7.5, "mean_absolute_difference_in_changes_between_members_as_percent_of_their_mean_size": null}, "RPBE against r²SCAN": {"on_each_member's_sign": {"agree": 2, "disagree": 0}, "on_each_pair's_order": {"agree": 0, "disagree": 0, "too_close_to_tell": 1}, "mean_difference": -0.04, "mean_absolute_difference_as_percent_of_the_mean_size": 6.0, "mean_absolute_difference_in_changes_between_members_as_percent_of_their_mean_size": null}}}]}